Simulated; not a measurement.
{"formula": "PbSe", "space_group": "Fm-3m", "property": "relaxed structure and ground state", "method": {"name": "SCAN", "program": "VASP 6.6.1", "in_general": "The crystal is relaxed with density functional theory in VASP, a plane-wave PAW code, using SCAN, a meta-GGA functional, with spin. DFT starts from a learned potential's guess (PET-MAD or PET-OMat) where that lies near the starting structure, and from the starting structure too where the guess goes far. A few collinear magnetic orders are tried wherever a moment survives, and the relaxation keeps the starting symmetry unless such an order lowers it. All this is at 0 K, for perfectly ordered crystals, without zero-point energy, spin–orbit coupling, a Hubbard U or long-range dispersion forces. VASP gives the energies, forces and stresses, and our own optimiser moves the atoms and the cell, with the stress corrected for the finite cutoff.", "caveats": ["Spin–orbit coupling, which is left out, may narrow or close this gap. In our tests on 186 insulators with lead, pooled over methods from PBE and r²SCAN to hybrids and G₀W₀, it took 0.3 eV off the gap in the median, and up to 1.4."]}, "values": {"volume_Å3_per_atom": 29.08, "density_g_per_cm3": 8.17, "formation_energy_eV_per_atom": -0.561, "band_gap_eV": 0.57, "least_direct_gap_eV": 0.57, "magnetic_order": "none"}, "structure": {"cell": {"a": 6.151}, "sites": [["Pb", "4a", 0, 0, 0], ["Se", "4b", 0.5, 0.5, 0.5]], "relaxed_in": "SCAN", "starting_structure": "a measured one from the Crystallography Open Database", "before_relaxation": {"space_group": "Fm-3m", "cell": {"a": 6.121}, "sites": [["Pb", "4a", 0, 0, 0], ["Se", "4b", 0.5, 0.5, 0.5]]}}, "measured": ["Measured at 298 K: a = 6.121 Å (Noda et al., Acta Crystallographica C, 1987; COD 9011360). The relaxed volume is 1.5% larger."], "notes_on_the_results": {"notes": ["Relaxed PbSe: space group Fm-3m, 2 atoms in the primitive cell, 29.08 Å³ per atom, 8.17 g/cm³", "Neighbours: Pb has 6 Se at 3.08 Å [PbSe₆ octahedron]. Se has 6 Pb at 3.08 Å.", "Formation energy: −0.561 eV per atom, from fcc Pb (space group Fm-3m) and trigonal Se (space group P3_121).", "Magnetism: no moments survive from a start with parallel spins.", "Band gap (SCAN): 0.57 eV, direct, at L. Spin–orbit coupling, which is left out, may narrow or close this gap. In our tests on 186 insulators with lead, pooled over methods from PBE and r²SCAN to hybrids and G₀W₀, it took 0.3 eV off the gap in the median, and up to 1.4."]}, "run_times": {"this_calculation": ["VASP, SCAN single point, 2 runs (2 atoms): 22 s (7×7×7 k-mesh) and 24 s (5×5×5 k-mesh, spin-polarised, light settings) on 4 vCPUs (Intel Xeon).", "The learned potential PET-OMat, finite-difference Hessian to precondition DFT's relaxation (2 atoms): 9 s on 4 vCPUs (AMD EPYC).", "VASP, SCAN relaxation (2 atoms, 5×5×5 k-mesh, 3 steps): 43 s on 4 vCPUs (Intel Xeon).", "VASP, SCAN single point with band energies (2 atoms, 6×6×6 k-mesh, bands at 49 k-points): 51 s on 4 vCPUs (Intel Xeon).", "Together these used 9.9 vCPU-minutes."]}}